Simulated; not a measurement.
{"formula": "CaNiPtO4", "space_group": "Imma", "property": "electronic permittivity and Born charges", "method": {"name": "HSE06 perturbation theory, with the ions held, on the structure from r²SCAN+U (U = 2.4 eV on Ni), in its magnetic order", "program": "dft", "known_error": "In our tests of HSE06 on 15 magnetic insulators, beside four in which it gave no value or didn't finish, the electronic permittivity was typically 6% from the measured one, and no crystal's mean error was much over 10%, except in two compounds of Eu, whose values were 20 and 51% too high."}, "notes": ["The indices and the reflectance, at normal incidence, hold well below the gap and above the vibrations, and the polarisability is by Clausius and Mossotti's relation. A single permittivity is a mean over directions, and the single index and the reflectance follow from the mean electronic permittivity. The principal indices are listed lowest first, and the birefringence is their spread.", "Tensors have x along a and y in the plane of a and b, and a Born tensor is that of the atom at its site's listed position, with a row for each direction of the field. An element's sites are numbered in the structure's order.", "The structure's stability wasn't tested in HSE06.", "The values leave out spin–orbit coupling.", "The remaining notes are on the crystal's structure and ground state.", "In our tests on oxides of divalent Mn or Ni, the gap in r²SCAN with a U was mostly too narrow, by up to 1.8 eV.", "r²SCAN+U can choose the wrong magnetic order, or give one to a crystal that really has none."], "caution": "Some of these results are doubtful; see the notes after them.", "structure": {"cell": {"a": 6.098, "b": 6.235, "c": 9.171}, "sites": [["Ca", "4e", 0, 0.25, 0.6374], ["Ni", "4c", 0.25, 0.25, 0.25], ["Pt", "4a", 0, 0, 0], ["O", "8h", 0, 0.0282, 0.2206], ["O", "8i", 0.2129, 0.25, 0.0159]], "relaxed_in": "r²SCAN+U (U = 2.4 eV on Ni)", "starting_structure": "a calculated one from the Alexandria database"}, "values": {"electronic_permittivity": 4.44, "refractive_index": 2.11, "principal_refractive_indices": [1.923, 2.111, 2.272], "birefringence": 0.349, "reflectance_below_the_gap": 0.127, "electronic_polarisability_Å3_per_formula_unit": 11.1, "electronic_permittivity_tensor": [[3.7, 0, 0], [0, 5.16, 0], [0, 0, 4.46]], "born_charges_e": [{"site": "Ca", "mean": 2.54, "tensor": [[2.66, 0, 0], [0, 2.33, 0], [0, 0, 2.63]]}, {"site": "Ni", "mean": 2.02, "tensor": [[2.23, 0, 1.01], [0, 1.81, 0], [1.27, 0, 2.02]]}, {"site": "Pt", "mean": 2.89, "tensor": [[1.32, 0, 0], [0, 4.59, 0.96], [0, 0.68, 2.77]]}, {"site": "O1", "mean": -1.88, "tensor": [[-1.41, 0, 0], [0, -1.66, -0.16], [0, 0.06, -2.55]]}, {"site": "O2", "mean": -1.85, "tensor": [[-1.69, 0, 0.08], [0, -2.7, 0], [-0.06, 0, -1.16]]}]}, "ground_state": {"method": "r²SCAN+U", "program": "dft", "energy_above_hull_meV_per_atom": 66, "magnetic_order": "antiferromagnetic"}, "notes_on_the_results": {"notes": ["Where the gap without exact exchange is narrow or closed, as it is here, HSE06's electronic permittivity can be far off."]}, "run_times": {"this_property": ["HSE06 single point (28 atoms, 18 k-points, spin-polarised): 32 s on 16 vCPUs (AMD EPYC).", "HSE06 DFPT permittivity and Born charges with their ground state (28 atoms, 18 k-points, further k-points of its own for the field's response, spin-polarised): 9.0 min on 32 vCPUs (Intel Xeon).", "Together these used 5.0 vCPU-hours."]}}